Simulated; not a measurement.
{"formula": "La2SnTe", "space_group": "R-3m", "property": "Mössbauer parameters", "of": {"nucleus": "119Sn"}, "method": {"name": "r²SCAN+rVV10", "program": "dft", "known_error": "In our tests its isomer shifts missed 27 measured ones by 0.12 mm/s on average, and its splittings were typically a quarter off, and too large for tin(II)."}, "notes": ["The parameters are for atoms at rest. Velocities are for the γ ray of 23.87 keV. The splitting has the sign of eQVzz, for the excited level's tabulated quadrupole moment Q of −132 mb (Stone, IAEA, INDC(NDS)-0833, 2021).", "The isomer shift is against CaSnO₃ or SnO₂, from the density at the nucleus by a straight line that is fitted to the measured shifts of 27 sites. How well it ranks similar crystals hasn't been tested.", "Spin–orbit coupling is left out, which can move the gradients at and beside Sn and Te. In our tests it moved some heavy elements' by next to nothing, and Bi's in Bi₂Se₃ by over half."], "caution": "The crystal's structure or ground state is in some doubt; see the notes after the results.", "values": {"sites": {"Sn": {"isomer_shift_mm_per_s": 1.99, "quadrupole_splitting_mm_per_s": -0.06, "Vzz_1e21_V_per_m2": 0.67, "asymmetry": 0, "Vzz_axis": "along c"}}}, "structure": {"cell": {"a": 4.625, "c": 22.687}, "sites": [["La", "6c", 0, 0, 0.2538], ["Sn", "3a", 0, 0, 0], ["Te", "3b", 0, 0, 0.5]], "relaxed_in": "r²SCAN+rVV10", "starting_structure": "a calculated one from the Alexandria database"}, "ground_state": {"method": "r²SCAN+rVV10", "program": "dft", "energy_above_hull_meV_per_atom": 21, "magnetic_order": "none"}, "notes_on_the_results": {"notes": ["At Sn, a coarser mesh of k-points changes the quadrupole splitting by 0.01 mm/s.", "By Löwdin's projections, Sn's valence shell holds 1.41 s and 3.24 p electrons, of which the p orbital along the axis of Vzz holds 1.10 electrons, and the two across it 1.07 each on average. These counts move charge from anions to cations, so they compare only between sites with like neighbours, and to about 0.03 electron. In our tests an imbalance of under 0.2 electron followed the gradient poorly. In a few test crystals an s electron was worth about +3.6 mm/s of shift, and a p electron −0.4.", "The remaining notes are on the crystal's structure and ground state.", "Another structure of this formula, one from Alexandria in space group C2/c, lies 9 meV per atom below the crystal."]}, "run_times": {"this_property": ["r²SCAN+rVV10 single point with electric field gradients, 2 runs (4 atoms): 13 s (2,916 k-points) and 19 s (6,912 k-points) on 16 vCPUs.", "r²SCAN+rVV10 single point (4 atoms, 1,728 k-points): 27 s on 4 vCPUs (AMD EPYC).", "Together these used 10 vCPU-minutes."]}}